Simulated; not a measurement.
{"formula": "CuSeF", "space_group": "C2/m", "property": "plasma frequency and Fermi velocity", "method": {"name": "r²SCAN+rVV10", "program": "The DFT code and BoltzTraP2 26.3.1", "known_error": "In our tests on 28 metals, its plasma frequencies missed the measured ones by 13% in the median and were mostly too high, most of all in the magnets Fe and FeSn, at 1.7 and 2.6 times the measured."}, "notes": ["BoltzTraP2 interpolated the bands from 801 irreducible k-points. The sums over the Fermi surface are at 300 K, without spin–orbit coupling. The plasma frequency is Drude's, unscreened. All electrons are taken to have one mean free path λ, which isn't calculated. Correlations that make electrons heavier are left out.", "These are the figures of the magnetic order that is given, and can change much with that order.", "The remaining notes are on the crystal's structure and ground state.", "Without a U, r²SCAN+rVV10 can turn an insulating oxide or halide with moments into a metal."], "caution": "Some of these results are doubtful; see the notes after them.", "structure": {"cell": {"a": 10.19, "b": 3.186, "c": 6.666, "beta": 118.82}, "sites": [["Cu", "4i", 0.0908, 0, 0.3851], ["Se", "4i", 0.436, 0, 0.1057], ["F", "4i", 0.3118, 0, 0.4012]], "relaxed_in": "r²SCAN+rVV10", "starting_structure": "a calculated one from the Alexandria database"}, "values": {"plasma_frequency_eV": 2.83, "rms_fermi_velocity_1e5_m_per_s": 3.73, "resistivity_times_mean_free_path_1e-16_ohm_m2": 25.2, "lowest_plasma_frequency_eV": 0.45, "highest_plasma_frequency_eV": 4.85, "resistivity_times_mean_free_path_along_best_axis_1e-16_ohm_m2": 8.77, "resistivity_times_mean_free_path_along_worst_axis_1e-16_ohm_m2": 495}, "ground_state": {"method": "r²SCAN+rVV10", "program": "dft", "energy_above_hull_meV_per_atom": 84, "magnetic_order": "antiferromagnetic"}, "notes_on_the_results": {"notes": ["The plasma frequency is 4.85 eV along b, 0.53 at 12° from [10−1] and 0.45 at 15° from [101], with a root mean square of 2.83. On their own k-mesh, these sums have 0.35 states per eV and atom at the Fermi level.", "The resistivity times λ is 8.77 × 10⁻¹⁶ Ω m² along b, 344 at 6° from c and 495 at 6° from the normal to the bc plane, with a harmonic mean of 25.2.", "Its free electrons move almost only along one direction. Such a metal often opens a gap by a Peierls distortion, which needs a larger cell or less symmetry than the relaxation allows.", "The remaining notes are on the crystal's structure and ground state.", "DFT often gives a metal weak moments that the real one lacks, so this one's may not be real."]}, "run_times": {"this_property": ["r²SCAN+rVV10 single point with band energies, 6 runs (12 atoms, 480 k-points, spin-polarised): from 34 s (bands at 116 k-points) to 66 s (bands at 320 k-points) on 16 vCPUs (AMD EPYC), summing to 4.6 min.", "BoltzTraP2, band interpolation and Boltzmann transport, 3 runs (12 atoms, 8 bands): from 4 s (116 irreducible k-points) to 7 s (801 irreducible k-points) on 4 vCPUs (Intel Xeon), summing to 15 s.", "Together these used 75 vCPU-minutes."]}}